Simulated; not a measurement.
{"formula": "TaNiB2", "space_group": "Pnma", "property": "orbital make-up of the electronic states", "method": {"name": "r²SCAN, with Löwdin's projections of the states", "program": "our DFT code", "known_error": "In our tests on 61 crystals, our DFT code and VASP agreed within 0.05 eV on a centre and 1 point on a share nine times in ten, but another choice of orbitals often changes a share by 10 to 60% of itself, and typically moves a centre by 0.1 eV, or by 0.3 for an early metal's d and 0.7 for a metal's p."}, "notes": ["Our DFT code projects the states on free atoms' orbitals, made orthogonal by Löwdin's method, and our own script averages over energy, so counts and shares are approximate.", "A shell's centre is the mean energy of the middle 80% of its filled states, over all its element's atoms, and its marks are the means around their 10% and 90% points. Its count includes its share of the bonds, so a formally empty shell has one too.", "Energies are from the Fermi level, and states are counted down to −12 eV, or −17 for Ta 5d and B 2p. A shell may have gaps between its marks, so its centre is a mean and needn't be a level. Weight in a distant band can pull a mark far out, and the centre too.", "Densities of states are of both spins, and are converged to about 5%, except beside narrow peaks and in dips. Those at the Fermi level are averaged over about 0.1 eV, so beside a steep edge they take in its tail.", "The rest of the states lies in shells that aren't named, such as most elements' outer s, or in no orbital, as between the atoms. Most metals' empty p shells aren't projected on, so their neighbours' counts and shares take in part of that weight.", "These states are calculated without spin–orbit coupling, which would split Ta 5d."], "values": {"filled_shells": {"Ta 5d": {"electrons_per_atom": 3.9, "centre_eV": -3.95, "lower_mark_eV": -8.7, "upper_mark_eV": -0.8}, "Ni 3d": {"electrons_per_atom": 8.7, "centre_eV": -2.8, "lower_mark_eV": -5.1, "upper_mark_eV": -1.0}, "B 2p": {"electrons_per_atom": 2.7, "centre_eV": -5.24, "lower_mark_eV": -9.6, "upper_mark_eV": -1.8}}, "states_at_the_fermi_level_per_eV_per_atom": 0.21, "mean_states_per_eV_per_atom_in_ranges_from_the_fermi_level": {"−1.5 to 0 eV": 0.51, "−0.3 to 0 eV": 0.34, "0 to 0.3 eV": 0.23, "0 to 1.5 eV": 0.25}, "shares_at_the_fermi_level_percent": {"Ni 3d": 43, "Ta 5d": 34, "B 2p": 19, "the rest": 3}, "states_at_the_fermi_level_per_eV_per_atom_of_its_element": {"Ta 5d": 0.28, "Ni 3d": 0.36, "B 2p": 0.08}}, "structure": {"cell": {"a": 5.992, "b": 3.108, "c": 8.132}, "sites": [["Ta", "4c", 0.133, 0.25, 0.1327], ["Ni", "4c", 0.0005, 0.25, 0.6159], ["B", "4c", 0.1715, 0.25, 0.8318], ["B", "4c", 0.241, 0.25, 0.4243]], "relaxed_in": "r²SCAN", "starting_structure": "a measured one from the Crystallography Open Database"}, "ground_state": {"method": "r²SCAN", "program": "our DFT code", "energy_above_hull_meV_per_atom": 0, "magnetic_order": "none"}, "notes_on_the_results": {"notes": ["Within 1.5 eV of the Fermi level the density of states, per eV and atom and averaged over about 0.1 eV, is highest (0.90) at −1.30 eV. Within 1.5 eV of the Fermi level it is lowest (0.15) at +1.10 eV."]}, "run_times": {"this_property": ["Our DFT code, r²SCAN single point with density of states (16 atoms, 330 k-points, 1,848-point k-mesh for the density of states): 27 s on 16 vCPUs (AMD EPYC)."]}}